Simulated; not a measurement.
{"formula": "Cs2TaI2Br4", "space_group": "I4/mmm", "property": "a calculation that gave no result", "of": {"calculation": "magnetocrystalline anisotropy", "settings": {"functional": "r2SCAN", "self-consistent": true}}, "method": {"name": "magnetocrystalline anisotropy, for the crystal as relaxed in r²SCAN+rVV10", "program": "dft"}, "notes": ["The remaining notes are on the crystal's structure and ground state.", "Without a U, the gap in r²SCAN+rVV10 of a compound with moments on an open d shell can be several times too narrow.", "The magnetic orders were compared without spin–orbit coupling, which is strong on Ta, and can change which is lowest.", "r²SCAN+rVV10 can choose the wrong magnetic order, or give one to a crystal that really has none."], "caution": "The crystal's structure or ground state is in some doubt; see the notes after the results.", "structure": {"cell": {"a": 7.782, "c": 10.993}, "sites": [["Cs", "4d", 0, 0.5, 0.25], ["Ta", "2a", 0, 0, 0], ["I", "4e", 0, 0, 0.2557], ["Br", "8h", 0.2331, 0.2331, 0]], "relaxed_in": "r²SCAN+rVV10", "starting_structure": "a calculated one from the Alexandria database"}, "ground_state": {"method": "r²SCAN+rVV10", "program": "dft", "energy_above_hull_meV_per_atom": 3, "magnetic_order": "ferromagnetic", "kind_of_order_is_decided_in_this_method": false}, "notes_on_the_results": {"notes": ["The anisotropy is not settled, since with spin–orbit coupling it is left with under 0.1 eV of gap. The finest k-mesh has 48 points, with a smearing of 0.05 eV.", "The remaining notes are on the crystal's structure and ground state.", "The magnetic order is undecided, since the lowest states are too close to rank with confidence. The spins lie 7.8 Å or more apart and hardly couple, so they would be paramagnetic at all but the lowest temperatures.", "A distortion to a lower symmetry strains the crystal by up to 0.2% and shifts atoms by up to 0.02 Å, which is averaged out in the structure that is given."]}, "run_times": {"this_calculation": ["r²SCAN single point with force-theorem magnetic anisotropy, stopped by an error (9 atoms, 48 k-points, spin-polarised): 31 s on 16 vCPUs (Intel Xeon).", "r²SCAN single point (9 atoms, 48 k-points, spin-polarised): 60 s on 4 vCPUs (Intel Xeon).", "pymatgen, Ewald sums of magnetic dipoles: 1 s on 4 vCPUs (Intel Xeon).", "r²SCAN+SOC single point, 6 runs (9 atoms): from 50 s (48 k-points) to 4.5 min (192 k-points) on 16 vCPUs (Intel Xeon), summing to 12 min.", "Together these used 3.5 vCPU-hours."]}}